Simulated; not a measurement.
{"formula": "ZnPuCl6", "space_group": "P-31m", "property": "electric field gradients and quadrupole couplings", "method": {"name": "r²SCAN+rVV10", "program": "dft", "known_error": "In our tests on 74 crystals, none a known magnet or with a U, 83 quadrupole couplings lay typically 10% from the measured ones, but small ones can be far off, and in four salts with nearly degenerate d orbitals Fe's Mössbauer splittings were mostly 1.6 to 3 times too large."}, "notes": ["The gradients are for atoms at rest. Vzz is the tensor's principal value of largest size. A coupling is the size of eQVzz/h, for the isotope's tabulated quadrupole moment Q (Stone, IAEA, INDC(NDS)-0833, 2021).", "Spin–orbit coupling is left out, which can move the gradients at and beside Pu. In our tests it moved some heavy elements' by next to nothing, and Bi's in Bi₂Se₃ by over half.", "The gradients are those of the magnetic state, whose order, uneven filling of the orbitals or slight distortion can give a site a gradient or an asymmetry that the structure's symmetry forbids. Where it makes a site's atoms differ, the largest is given. An NQR line leaves out the hyperfine field of that order, which would split it.", "The remaining notes are on the crystal's structure and ground state.", "A partly filled 5f shell has several states in r²SCAN, and a calculation can end in one that is up to 0.1 eV per atom above the lowest, with another gap and another ranking of the magnetic orders.", "r²SCAN puts the filled 5f levels of plutonium too high and the empty ones too low, so the real gap may be much wider than r²SCAN's, as it was by 1.5 to 2 eV in our tests of three dioxides.", "r²SCAN+rVV10 can choose the wrong magnetic order, or give one to a crystal that really has none."], "caution": "The crystal's structure or ground state is in some doubt; see the notes after the results.", "values": {"sites": {"Zn": {"Vzz_1e21_V_per_m2": -0.48, "asymmetry": 0.0, "isotope": "67Zn", "quadrupole_coupling_size_MHz": 1.41, "highest_NQR_line_MHz": 0.422}, "Pu": {"Vzz_1e21_V_per_m2": null}, "Cl": {"Vzz_1e21_V_per_m2": -8.55, "asymmetry": 0.71, "Vzz_axis": "at right angles to c", "isotope": "35Cl", "quadrupole_coupling_size_MHz": 16.9, "highest_NQR_line_MHz": 9.14}}}, "structure": {"cell": {"a": 6.216, "c": 6.454}, "sites": [["Zn", "1a", 0, 0, 0], ["Pu", "1b", 0, 0, 0.5], ["Cl", "6k", 0.3144, 0, 0.2327]], "relaxed_in": "r²SCAN+rVV10", "starting_structure": "a calculated one from the Alexandria database"}, "ground_state": {"method": "r²SCAN+rVV10", "program": "dft", "energy_above_hull_meV_per_atom": 79, "magnetic_order": "ferromagnetic", "kind_of_order_is_decided_in_this_method": false}, "notes_on_the_results": {"notes": ["In 10²¹ V/m², Vzz comes out as −49.3 (asymmetry 0.00) at Pu. That isn't given as a value, since the f shell may be partly filled, and this calculation can't be relied on for which of its orbitals are filled.", "By Löwdin's projections, Cl's p orbital along the axis of Vzz holds 1.87 electrons, and the two across it 1.76 each on average. These counts move charge from anions to cations, so they compare only between sites with like neighbours, and to about 0.03 electron. In our tests an imbalance of under 0.2 electron followed the gradient poorly.", "The remaining notes are on the crystal's structure and ground state.", "The crystal's relaxation began in space group C2/m with 8 atoms in the primitive cell, and ended within 0.03 Å of the higher symmetry of space group P-31m.", "The ground state's moments on plutonium are the spins alone, without the orbital moments that spin–orbit coupling brings. The real moments on plutonium, and their order, may be quite different, or they may vanish.", "The magnetic order is undecided, since the lowest states are too close to rank with confidence."]}, "run_times": {"this_property": ["r²SCAN+rVV10 single point with electric field gradients (8 atoms, 6×6×6 k-mesh, spin-polarised): 33 s on 16 vCPUs (Intel Xeon).", "r²SCAN+rVV10 single point (8 atoms, 6×6×6 k-mesh, spin-polarised): 44 s on 16 vCPUs (Intel Xeon).", "Together these used 21 vCPU-minutes."]}}